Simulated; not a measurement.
{"material": "amorphous Ta₅₉Nb₂₂Zr₁₀Ga₉ oxide", "family": "optical oxide films and glasses", "design": {"base": "Ta", "second": "Nb", "second_percent": 22, "third": "Zr", "third_percent": 10, "fourth": "Ga", "fourth_percent": 9}, "nominal_atomic_percent": {"Ga": 2.68, "Nb": 6.55, "O": 70.24, "Ta": 17.56, "Zr": 2.98}, "method": "One cell of this glass, which learned potentials quenched from the melt and DFT then relaxed. One cell's values scatter about the glass's. Springs kept the hot anions from pairing. So fast a quench leaves more disorder than a real glass has, and the composition may really crystallise or unmix. VASP then calculated the cells in r²SCAN+rVV10 at one k-point, without spin. A cell counts as relaxed if no force is over 0.15 eV/Å. A learned potential proposes how the ions follow a strain or a field, and directions in which it slides are pinned. That can leave one cell's modulus a fifth too high. The moduli are Voigt's averages, an upper bound. Neighbours are counted within 1.32 times the cation's usual distance to its three nearest anions, and their means are over the cations. The mean bond length averages each kind of bond's median. The formation energy is from the elements' crystals and molecules, whose runs had their own cutoff and k-meshes, with no correction. The electrons' responses are plain r²SCAN's. The spectrum is of independent electrons on a finer mesh, with the empty bands raised by HSE06's shift. Tauc's line is fitted where α is 30,000 to 200,000 per cm, and no gap is given where it ends well below the cells' lowest transitions. The index is at 633 nm, from ε∞ in a finite field, with that spectrum's dispersion.", "check_against_measurements": {"summary": "Against measurements on dense films and bulk glasses of oxides and oxynitrides, this method's mean error, and its root-mean-square error in a change, were: density 1% low and 5% (45 cases); Young's modulus 18% low and 21% (29 cases); index 1% high and 3% (34 cases); dielectric constant κ 3% low and 37% (76 cases); Tauc gap 13% low and 23% (31 cases, and 1 with no value). Over amorphous materials of all sorts, they were 1% high and 2% for 50 bond lengths, and 1% high and 13% for 53 coordination numbers. No formation energy or thermal conductivity was compared.", "properties": {"density": {"bar": "met", "least_change_taken_as_resolved": "12%"}, "Young's modulus": {"bar": "missed, with an error in a change of 21% (23% among films), against a bar of 11% and 64% for predicting no change", "least_change_taken_as_resolved": "26%"}, "refractive index": {"bar": "missed, with an error in a change of 4.1% among films, against a bar of 3.5% and 19% for predicting no change", "least_change_taken_as_resolved": "7%"}, "dielectric constant κ": {"bar": "missed, with an error in a change of 37% (45% among films), against a bar of 15% and 90% for predicting no change", "least_change_taken_as_resolved": "57%"}, "Tauc gap": {"bar": "missed, with an error in a change of 23%, against a bar of 9% and 39% for predicting no change", "least_change_taken_as_resolved": "26%"}, "mean bond length": {"bar": "missed, with an error in a change of 2.7% among films, against a bar of 2% and 22% for predicting no change", "least_change_taken_as_resolved": "4%"}, "mean coordination number": {"bar": "missed, with an error in a change of 13% (15% among films), against a bar of 10% and 69% for predicting no change", "least_change_taken_as_resolved": "17%"}}}, "atoms_in_the_cell": {"Ga": 3, "Nb": 7, "O": 73, "Ta": 18, "Zr": 3}, "density_g_per_cm3": 6.346, "youngs_modulus_gpa": 80.768, "mean_coordination": 5.613, "mean_bond_length_angstrom": 1.978, "formation_energy_ev_per_atom": -2.946, "static_dielectric_constant": 18.033, "refractive_index": 2.109, "tauc_gap_ev": 4.442, "bulk_modulus_gpa": 46.906, "shear_modulus_gpa": 33.292, "electronic_dielectric_constant": 4.255, "hse06_gap_between_levels_at_gamma_ev": 4.398, "failures": [], "structure_from_the_learned_potential": {"cubic_cell_side_angstrom": 11.338, "positions_angstrom": {"Ga": [[10.4, 2.602, 4.566], [1.689, 6.265, 7.714], [2.301, 0.825, 10.562]], "Nb": [[2.386, 4.231, 4.95], [9.876, 6.883, 10.476], [6.268, 1.642, 7.847], [4.503, 7.187, 6.091], [3.484, 9.021, 3.638], [5.47, 5.823, 3.497], [4.381, 9.286, 0.008]], "O": [[9.257, 3.004, 10.599], [1.223, 4.621, 8.562], [1.107, 5.766, 5.967], [9.478, 0.68, 9.088], [1.548, 6.745, 9.729], [4.149, 10.747, 4.239], [4.609, 1.219, 6.782], [3.525, 6.472, 7.459], [3.277, 2.726, 4.185], [0.445, 3.571, 0.42], [1.095, 5.134, 3.52], [10.489, 3.11, 2.768], [10.102, 7.182, 6.0], [8.543, 7.569, 0.516], [4.977, 7.686, 4.023], [7.886, 1.922, 2.685], [11.251, 1.063, 10.807], [10.323, 3.295, 7.985], [2.377, 5.562, 0.712], [11.229, 6.228, 0.493], [6.131, 5.94, 5.523], [9.517, 5.389, 3.859], [7.972, 1.09, 6.728], [11.285, 7.503, 3.427], [2.728, 3.635, 6.635], [8.719, 3.286, 5.009], [5.922, 7.994, 0.249], [6.769, 4.383, 3.78], [0.05, 0.983, 7.156], [7.724, 10.723, 4.532], [4.342, 4.922, 2.28], [10.166, 0.795, 4.79], [8.265, 4.99, 7.314], [5.465, 0.613, 1.834], [4.679, 8.962, 9.319], [1.648, 9.823, 3.834], [1.624, 1.71, 9.031], [0.541, 3.204, 5.406], [8.939, 10.458, 11.086], [2.643, 8.694, 11.006], [10.821, 9.984, 5.762], [4.265, 9.471, 1.858], [3.725, 5.574, 4.821], [2.16, 0.593, 5.553], [7.831, 4.709, 1.133], [5.264, 1.732, 9.433], [7.419, 10.147, 2.019], [6.15, 3.23, 6.556], [0.735, 1.011, 3.147], [8.654, 9.568, 7.065], [6.107, 10.451, 11.001], [4.692, 2.733, 0.58], [11.007, 9.852, 8.588], [11.068, 8.5, 10.797], [10.501, 5.191, 9.806], [5.387, 5.418, 10.95], [0.971, 8.051, 7.722], [5.824, 1.353, 4.375], [1.583, 10.627, 9.727], [7.528, 8.646, 9.632], [8.127, 5.774, 10.093], [2.007, 1.428, 0.901], [7.308, 1.38, 11.287], [2.803, 3.912, 10.381], [7.495, 2.837, 8.715], [2.615, 7.688, 2.62], [3.883, 11.257, 10.938], [3.262, 8.466, 5.567], [6.421, 11.07, 8.153], [6.556, 6.56, 2.227], [5.888, 8.21, 6.918], [9.831, 7.508, 8.708], [9.891, 1.017, 1.387]], "Ta": [[7.6, 9.38, 0.33], [0.736, 11.201, 4.651], [1.159, 8.697, 9.673], [0.001, 0.372, 8.905], [8.882, 11.114, 5.885], [10.986, 6.19, 4.652], [6.87, 0.463, 3.053], [8.967, 4.026, 8.986], [7.006, 6.198, 0.318], [10.336, 8.617, 7.196], [1.096, 4.915, 10.559], [6.27, 9.248, 8.457], [5.467, 1.089, 11.293], [7.329, 4.384, 5.826], [4.05, 1.135, 5.032], [4.001, 4.446, 0.399], [0.25, 1.902, 1.42], [9.179, 1.117, 10.948]], "Zr": [[1.176, 6.536, 2.072], [0.969, 2.906, 7.463], [8.542, 3.864, 2.776]]}}, "structure_relaxed_by_dft": {"cubic_cell_side_angstrom": 11.33, "positions_angstrom": {"Ga": [[10.355, 2.606, 4.551], [1.705, 6.236, 7.694], [2.259, 0.819, 10.58]], "Nb": [[2.416, 4.296, 4.874], [9.867, 6.852, 10.458], [6.225, 1.679, 7.877], [4.541, 7.206, 6.101], [3.44, 9.101, 3.715], [5.533, 5.93, 3.472], [4.351, 9.286, 0.045]], "O": [[9.281, 2.959, 10.563], [1.278, 4.565, 8.531], [1.13, 5.772, 5.928], [9.522, 0.664, 8.998], [1.556, 6.707, 9.705], [4.173, 10.831, 4.23], [4.636, 1.236, 6.763], [3.546, 6.467, 7.443], [3.308, 2.812, 4.082], [0.428, 3.508, 0.376], [1.119, 5.168, 3.461], [10.448, 3.102, 2.735], [10.106, 7.16, 5.974], [8.543, 7.532, 0.5], [4.982, 7.748, 4.026], [7.902, 1.858, 2.649], [11.284, 0.969, 10.762], [10.371, 3.178, 7.959], [2.357, 5.532, 0.719], [11.204, 6.164, 0.458], [6.184, 6.006, 5.508], [9.477, 5.311, 3.898], [7.86, 1.074, 6.726], [11.184, 7.456, 3.361], [2.755, 3.641, 6.554], [8.643, 3.22, 4.99], [5.894, 7.974, 0.301], [6.734, 4.387, 3.789], [0.188, 0.849, 7.029], [7.628, 10.67, 4.574], [4.397, 5.076, 2.235], [10.076, 0.799, 4.849], [8.333, 4.949, 7.301], [5.46, 0.602, 1.83], [4.657, 8.943, 9.349], [1.641, 9.923, 4.021], [1.639, 1.689, 8.991], [0.515, 3.24, 5.369], [8.914, 10.409, 11.035], [2.615, 8.65, 11.04], [10.757, 9.961, 5.797], [4.221, 9.47, 1.89], [3.761, 5.609, 4.806], [2.222, 0.77, 5.551], [7.679, 4.621, 1.121], [5.185, 1.794, 9.454], [7.424, 10.124, 2.034], [6.122, 3.302, 6.6], [0.664, 1.045, 3.236], [8.602, 9.538, 7.116], [6.091, 10.428, 11.022], [4.766, 2.77, 0.639], [11.007, 9.804, 8.6], [11.082, 8.457, 10.815], [10.521, 5.162, 9.729], [5.378, 5.429, 10.862], [0.945, 8.01, 7.705], [5.862, 1.464, 4.357], [1.632, 10.587, 9.673], [7.486, 8.567, 9.663], [8.15, 5.713, 10.121], [1.992, 1.394, 0.959], [7.309, 1.334, 11.189], [2.819, 3.869, 10.395], [7.496, 2.833, 8.715], [2.543, 7.783, 2.696], [3.866, 11.255, 10.958], [3.285, 8.502, 5.606], [6.405, 11.104, 8.282], [6.706, 6.625, 2.259], [5.888, 8.259, 6.935], [9.8, 7.487, 8.713], [9.888, 0.968, 1.331]], "Ta": [[7.578, 9.343, 0.347], [0.702, 11.318, 4.824], [1.164, 8.662, 9.665], [0.057, 0.335, 8.842], [8.795, 11.082, 5.915], [10.969, 6.144, 4.616], [6.841, 0.437, 3.07], [9.023, 3.986, 8.941], [6.984, 6.176, 0.31], [10.312, 8.59, 7.178], [1.106, 4.865, 10.539], [6.26, 9.264, 8.502], [5.458, 1.095, 11.277], [7.324, 4.398, 5.814], [4.082, 1.248, 5.0], [4.033, 4.456, 0.396], [0.22, 1.878, 1.449], [9.183, 1.062, 10.866]], "Zr": [[1.175, 6.609, 2.023], [1.041, 2.877, 7.394], [8.463, 3.813, 2.762]]}}, "run_times": ["melt and quench on the learned potential PET-MAD-S 1.6 (with VASP's single points, to correct its pressure), 6 runs (97 to 104 atoms): 8,147 to 10,231 s each on 4 vCPUs (AMD EPYC).", "r²SCAN+rVV10 relaxation in VASP, 6 runs (97 to 104 atoms): 655 to 2,256 s each on 16 vCPUs (AMD EPYC, Intel Xeon).", "r²SCAN response to a field in VASP, 4 runs (97 to 104 atoms): 1,702 to 5,662 s each on 16 vCPUs (AMD EPYC, Intel Xeon).", "r²SCAN+rVV10 force constants in VASP, 4 runs (97 to 104 atoms): 807 to 1,338 s each on 16 vCPUs (AMD EPYC, Intel Xeon).", "r²SCAN+rVV10 elastic constants in VASP, 6 runs (97 to 104 atoms): 1,536 to 2,713 s each on 16 vCPUs (AMD EPYC, Intel Xeon).", "HSE06 levels in VASP, 4 runs (97 to 104 atoms): 220 to 402 s each on 16 vCPUs (AMD EPYC).", "r²SCAN optical spectrum in VASP, 4 runs (97 to 104 atoms): 590 to 712 s each on 16 vCPUs (AMD EPYC, Intel Xeon).", "r²SCAN response to a field in VASP (again, by damped steps, as the Born charges had missed their sum rule), 2 runs (98 to 104 atoms): 3,016 to 5,823 s each on 16 vCPUs (AMD EPYC, Intel Xeon)."]}